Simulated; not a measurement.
{"formula": "CdMnSnCl6", "space_group": "P-31c", "property": "effective masses", "method": {"name": "r²SCAN+U+rVV10 without spin–orbit coupling or phonons, as the bare bands' conductivity masses, averaged over each edge's carriers at 300 K", "program": "The DFT code and BoltzTraP2 26.3.1", "known_error": "We have no test on magnets, whose masses depend strongly on the functional and the U."}, "notes": ["A carrier's mass is the harmonic mean over directions.", "The distance to the next band is the least at one k-point, among the states within 0.1 eV of the edge.", "Spin–orbit coupling on its heavy atoms can change the masses markedly.", "The moments are held in their order, which a real crystal may have lost at 300 K. Another order, even of nearly the same energy, can halve or double a heavy mass.", "These masses can depend strongly on the U, and with the same U two codes differed by a quarter in one of our tests. Real carriers in such a crystal may hop as small polarons, which are left out.", "Coordinates of k are in the reciprocal axes of the conventional cell.", "The remaining notes are on the crystal's structure and ground state.", "In our tests on five chlorides and bromides, the gap in r²SCAN with a U was up to 1.5 eV too narrow.", "With spin–orbit coupling a gap in r²SCAN+U+rVV10 is usually too narrow, so it needn't be nearer the real one than the gap without.", "r²SCAN+U+rVV10 can choose the wrong magnetic order, or give one to a crystal that really has none."], "structure": {"cell": {"a": 6.607, "c": 12.178}, "sites": [["Cd", "2c", "1/3", "2/3", 0.25], ["Mn", "2d", "2/3", "1/3", 0.25], ["Sn", "2b", 0, 0, 0], ["Cl", "12i", 0.01, 0.3615, 0.6306]], "relaxed_in": "r²SCAN+U+rVV10 (U = 1.7 eV on Mn)", "starting_structure": "a calculated one from the Alexandria database"}, "values": {"electron_mass_mₑ": 1.1, "electron_masses_by_direction_mₑ": {"in the ab plane": 1.3, "along c": 0.88}, "electron_density_of_states_mass_mₑ": 2.5, "effective_density_of_conduction_states_at_300_K_per_cm3": 9.9e+19, "conduction_bottom_at": "near k = (0.67, −0.33, 0.44)", "distance_to_the_next_conduction_band_of_its_spin_eV": 0.1, "hole_mass_mₑ": 1.1, "hole_masses_by_direction_mₑ": {"in the ab plane": 1.3, "along c": 0.83}, "hole_density_of_states_mass_mₑ": 1.7, "effective_density_of_valence_states_at_300_K_per_cm3": 5.5e+19, "valence_top_at": "near k = (0.33, 0.33, 0.38)", "distance_to_the_next_valence_band_of_its_spin_eV": 0.49}, "ground_state": {"method": "r²SCAN+U+rVV10", "program": "dft", "energy_above_hull_meV_per_atom": 27, "magnetic_order": "antiferromagnetic"}, "run_times": {"this_property": ["r²SCAN+U+rVV10 single point with band energies, 6 runs (18 atoms, 108 k-points, spin-polarised): from 13 s (bands at 2 k-points) to 2.9 min (bands at 320 k-points) on 16 vCPUs (Intel Xeon), summing to 8.4 min.", "BoltzTraP2, band interpolation and Boltzmann transport (18 atoms, 8 bands, 399 irreducible k-points): 5 s on 4 vCPUs (Intel Xeon).", "Together these used 2.2 vCPU-hours."]}}